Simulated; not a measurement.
{"material": "amorphous SiO₂/largely crystalline HfO₂ with an oxide layer of 75% Sn and 25% Nb", "family": "dipole layers between amorphous silica and largely crystalline hafnia", "design": {"dopant": "Sn", "codopant": "Nb", "share": 25}, "added_cations_1e14_per_cm2": {"Nb": 1.81, "Sn": 5.44}, "method": "Learned potentials made this structure. NEP89 quenched the two films, and PET-MAD relaxed them, and then, with every mass set to 25 u, melted the middle of the stack at 5000 K, held it at 3200 K for 4.5 ps, cooled it to 1400 K in 9 ps and then to 100 K, and relaxed it. r²SCAN at 500 eV (PAW, Γ point, dipole correction) then relaxed it for up to 12 steps, towards 0.12 eV/Å. Atoms tagged 0 stayed where the potentials put them, and those tagged 2 moved as one body. The undoped stacks' and crystalline oxides' values were calculated beforehand in the DFT code, with the same PAW files. A threshold shift is the vacuum step of a blank, which is the same stack with a layer of HfO₂, less this stack's.", "check_against_measurements": "This method missed its check: for six elements, differences between mean shifts were 0.32 V off, where 0.25 was allowed and predicting no change gives 0.44. That supports a large change's direction, and not its size. The other quantities are unchecked. No measured shift was compared for Nb. No measured shift was compared for Sn.", "limits": "There is no silicon channel, gate metal or fixed charge, and the layer was put at the interface by hand. The potentials have no explicit long-range electrostatics. PET-MAD's energies favour large dipoles more than r²SCAN's do, so it probably exaggerates differences between layers. The slab's free faces can set its gap. The melt's height is fixed by an assumed volume for each oxide, which the added thickness mostly repeats.", "note": "This is one small glass. Its step scatters from glass to glass by 0.6 to 1.2 V, depending on the layer, so only the mean of many is a prediction. A state's shares are as the DFT code divides it among the atoms, and another division would give other shares.", "zero_of_the_shifts": "The blank only adds HfO₂ to HfO₂, which should shift nothing, yet its vacuum step lies 0.26 ± 0.05 V from that of the stack with no layer, for an unknown cause. So the zero of these shifts is unsure by about that much, and those from the blank were mostly more negative than the measured ones. This layer's mean shift is negative from the blank and positive from the stack with no layer, so the calculation doesn't show which way it moves a threshold.", "threshold_shift_of_all_cells_V": {"mean": -0.129, "standard_error": 0.076, "cells": 112, "mean_from_the_stack_with_no_layer": 0.129}, "r2SCAN": {"vacuum_step_hafnia_less_silica_eV": -1.119, "slab_gap_eV": 2.831, "highest_filled_state_shares": {"O": 0.95, "Si": 0.0, "Hf": 0.05, "Sn": 0.0, "Nb": 0.0}, "lowest_empty_state_shares": {"O": 0.53, "Si": 0.01, "Hf": 0.06, "Sn": 0.38, "Nb": 0.02}, "threshold_shift_V": -0.026, "largest_force_left_eV_per_angstrom": 0.145, "dopants": {"Nb": {"effective_coordination_number": 4.65, "oxygen_bond_angstrom": 1.913, "share_of_its_oxygens_on_Si": 0.2, "share_of_its_oxygens_on_Hf": 0.7}, "Sn": {"effective_coordination_number": 5.29, "oxygen_bond_angstrom": 2.057, "share_of_its_oxygens_on_Si": 0.3, "share_of_its_oxygens_on_Hf": 0.63}}, "Si_O_Si_bridges": 43, "oxygens_on_one_Si": 11, "O_O_bonds": 0}, "structure_from_the_learned_potentials": {"cell_angstrom": [10.5, 10.5, 29.0], "elements": "O O O O O O O O O Si O O Si Si O Si Si Si O O O O O O O Si O O O O O Si O O O O O O O O O O Si Si Si O Si O O O Si O O O Si Si O O Si Si Si O Si O Si Si O O Si O Si Si O Hf O O Hf Hf Hf O O Hf Hf O O O O Hf O O O O Hf Hf Hf Hf Hf O O O O Hf Hf O O O Hf O Hf O O O Hf Hf O O Hf O O Hf O Hf O O O Hf Hf O O O O O O Hf O O O O O O O O O O O O O O O O O Sn Sn Nb Sn O O O O O O Nb O O Sn O Sn O Sn", "tags": "0110111011010100010100100010011100100001110011011111110100010000010011112111221212211112112211111122211222221222112122222212122111112212221211111111111111111111111111111", "positions_angstrom": [[2.528, 2.356, 7.581], [2.091, 7.718, 10.749], [9.424, 10.119, 10.672], [9.384, 2.866, 5.308], [2.588, 1.807, 12.163], [7.631, 4.336, 11.593], [0.537, 5.578, 15.3], [5.701, 1.542, 7.966], [3.922, 2.0, 9.871], [2.347, 8.543, 9.378], [9.777, 0.232, 5.578], [10.206, 3.743, 11.902], [1.121, 2.605, 8.355], [9.708, 9.763, 12.229], [4.651, 5.591, 5.039], [5.046, 5.304, 8.193], [5.757, 1.38, 6.354], [10.184, 9.343, 9.45], [10.267, 6.33, 7.394], [8.368, 9.308, 13.066], [6.161, 8.542, 7.696], [0.676, 4.146, 8.199], [5.146, 8.348, 13.325], [8.3, 8.687, 6.027], [2.06, 7.514, 8.179], [2.782, 2.344, 5.963], [2.83, 9.625, 13.679], [6.246, 7.569, 5.253], [6.214, 5.723, 7.161], [10.215, 7.787, 9.967], [1.271, 9.773, 9.315], [9.142, 4.827, 11.248], [2.756, 3.814, 5.275], [6.211, 10.37, 5.879], [6.364, 2.242, 10.569], [10.495, 1.789, 7.514], [9.468, 9.701, 8.033], [2.093, 6.323, 5.87], [4.251, 1.66, 5.74], [3.875, 9.072, 9.136], [1.346, 2.28, 9.908], [5.81, 8.232, 10.616], [6.706, 8.83, 6.199], [8.045, 3.649, 5.895], [4.252, 9.33, 14.325], [4.44, 4.328, 16.419], [3.29, 5.213, 5.857], [0.277, 8.562, 12.408], [10.332, 0.598, 12.925], [4.781, 6.628, 9.044], [2.707, 2.561, 10.76], [5.476, 4.02, 9.031], [6.808, 8.845, 15.598], [9.758, 6.228, 11.907], [1.117, 7.121, 6.908], [6.747, 2.989, 11.974], [1.428, 1.684, 5.314], [7.371, 4.934, 5.067], [9.78, 4.975, 8.16], [3.096, 5.267, 12.175], [6.162, 5.963, 5.556], [6.855, 2.518, 5.918], [9.676, 9.382, 6.462], [8.59, 4.231, 7.335], [10.389, 1.69, 5.882], [5.237, 8.179, 9.044], [3.717, 4.89, 7.387], [0.492, 8.458, 6.217], [5.463, 7.408, 11.983], [9.22, 5.084, 9.658], [5.371, 2.423, 9.313], [0.559, 7.296, 11.379], [3.571, 9.175, 23.961], [3.561, 4.448, 18.328], [0.117, 5.52, 20.234], [4.058, 8.623, 15.83], [1.822, 2.774, 23.531], [1.823, 8.023, 23.529], [0.464, 4.188, 18.497], [7.074, 6.734, 23.898], [3.518, 5.903, 20.212], [3.571, 5.359, 22.431], [5.322, 8.022, 23.53], [8.43, 1.071, 15.263], [4.561, 2.508, 18.577], [3.053, 4.551, 13.646], [7.258, 2.226, 18.622], [0.076, 0.109, 22.43], [2.241, 8.605, 18.917], [8.992, 4.164, 14.189], [0.07, 3.924, 23.955], [5.321, 9.489, 22.142], [1.626, 6.962, 19.92], [6.627, 0.554, 15.706], [5.417, 6.683, 19.81], [1.816, 0.815, 13.67], [8.78, 6.63, 19.523], [10.282, 8.0, 19.526], [0.073, 6.735, 23.897], [3.574, 1.484, 23.904], [1.823, 4.238, 22.139], [5.797, 8.415, 17.461], [5.367, 0.84, 19.387], [8.825, 9.493, 22.138], [1.824, 1.512, 21.949], [8.826, 6.764, 21.943], [8.822, 2.772, 23.524], [0.073, 9.176, 23.955], [6.246, 3.554, 17.456], [7.07, 3.923, 23.95], [5.319, 1.51, 21.943], [7.074, 1.483, 23.894], [8.756, 1.25, 19.608], [1.823, 1.594, 19.869], [5.322, 6.761, 21.946], [7.263, 7.38, 18.361], [5.321, 2.773, 23.524], [8.822, 4.241, 22.136], [8.828, 1.513, 21.942], [0.072, 5.358, 22.429], [1.825, 6.76, 21.946], [7.073, 0.107, 22.428], [5.887, 2.386, 15.749], [3.572, 3.926, 23.957], [10.116, 3.172, 16.799], [7.071, 5.358, 22.429], [3.572, 0.108, 22.435], [1.443, 0.936, 17.938], [2.058, 3.537, 17.188], [1.895, 5.933, 18.147], [4.355, 6.93, 17.697], [0.816, 0.485, 15.437], [1.825, 9.487, 22.137], [8.824, 8.025, 23.526], [7.08, 0.28, 20.336], [3.572, 6.733, 23.901], [0.073, 1.484, 23.901], [5.32, 4.24, 22.135], [10.255, 2.679, 19.552], [7.073, 9.174, 23.954], [5.49, 4.903, 18.771], [5.827, 10.485, 17.536], [7.164, 5.779, 20.396], [9.502, 5.558, 17.964], [2.949, 4.173, 10.996], [8.601, 6.888, 14.919], [4.326, 6.273, 11.892], [0.645, 2.719, 14.253], [9.129, 10.474, 18.16], [0.859, 8.5, 16.672], [3.524, 0.512, 20.224], [0.491, 4.711, 13.534], [2.601, 7.715, 17.061], [1.149, 2.095, 16.282], [0.388, 9.597, 18.328], [7.693, 1.869, 12.651], [5.17, 0.148, 14.429], [5.48, 3.361, 12.95], [2.903, 1.965, 15.084], [6.856, 6.837, 12.626], [0.25, 0.228, 20.25], [7.509, 7.955, 14.034], [5.261, 8.68, 19.381], [1.604, 6.036, 12.326], [4.373, 3.317, 14.66], [2.206, 3.542, 19.616], [9.179, 5.14, 15.958], [7.37, 4.775, 16.51], [9.194, 2.166, 13.826]]}, "structure_after_r2SCAN": {"cell_angstrom": [10.5, 10.5, 29.0], "elements": "O O O O O O O O O Si O O Si Si O Si Si Si O O O O O O O Si O O O O O Si O O O O O O O O O O Si Si Si O Si O O O Si O O O Si Si O O Si Si Si O Si O Si Si O O Si O Si Si O Hf O O Hf Hf Hf O O Hf Hf O O O O Hf O O O O Hf Hf Hf Hf Hf O O O O Hf Hf O O O Hf O Hf O O O Hf Hf O O Hf O O Hf O Hf O O O Hf Hf O O O O O O Hf O O O O O O O O O O O O O O O O O Sn Sn Nb Sn O O O O O O Nb O O Sn O Sn O Sn", "tags": "0110111011010100010100100010011100100001110011011111110100010000010011112111221212211112112211111122211222221222112122222212122111112212221211111111111111111111111111111", "positions_angstrom": [[2.528, 2.356, 7.581], [2.188, 7.96, 10.706], [9.663, 10.37, 10.594], [9.384, 2.866, 5.308], [2.725, 2.099, 12.155], [7.737, 4.452, 11.586], [0.817, 5.973, 15.169], [5.701, 1.542, 7.966], [4.01, 2.081, 9.879], [2.408, 8.646, 9.266], [9.777, 0.232, 5.578], [10.281, 3.841, 11.901], [1.121, 2.605, 8.355], [9.928, 10.025, 12.154], [4.651, 5.591, 5.039], [5.046, 5.304, 8.193], [5.757, 1.38, 6.354], [10.288, 9.473, 9.394], [10.267, 6.33, 7.394], [8.51, 9.659, 12.881], [6.161, 8.542, 7.696], [0.676, 4.146, 8.199], [5.409, 8.601, 13.227], [8.3, 8.687, 6.027], [2.06, 7.514, 8.179], [2.782, 2.344, 5.963], [3.095, 9.901, 13.524], [6.246, 7.569, 5.253], [6.214, 5.723, 7.161], [10.297, 7.942, 9.963], [1.355, 9.882, 9.113], [9.239, 4.965, 11.252], [2.756, 3.814, 5.275], [6.211, 10.37, 5.879], [6.499, 2.305, 10.559], [10.495, 1.789, 7.514], [9.468, 9.701, 8.033], [2.093, 6.323, 5.87], [4.251, 1.66, 5.74], [3.932, 9.128, 9.01], [1.425, 2.376, 9.916], [5.904, 8.353, 10.523], [6.706, 8.83, 6.199], [8.045, 3.649, 5.895], [4.557, 9.713, 14.129], [4.722, 4.808, 16.198], [3.29, 5.213, 5.857], [0.395, 8.746, 12.379], [10.565, 0.856, 12.84], [4.795, 6.64, 9.051], [2.807, 2.741, 10.71], [5.547, 4.042, 9.019], [7.154, 9.302, 15.363], [9.916, 6.354, 11.865], [1.117, 7.121, 6.908], [6.805, 3.141, 11.942], [1.428, 1.684, 5.314], [7.371, 4.934, 5.067], [9.78, 4.975, 8.16], [3.25, 5.463, 12.045], [6.162, 5.963, 5.556], [6.855, 2.518, 5.918], [9.676, 9.382, 6.462], [8.59, 4.231, 7.335], [10.389, 1.69, 5.882], [5.26, 8.195, 9.012], [3.717, 4.89, 7.387], [0.492, 8.458, 6.217], [5.648, 7.586, 11.932], [9.269, 5.168, 9.658], [5.464, 2.45, 9.313], [0.682, 7.481, 11.338], [3.976, 9.775, 23.758], [3.974, 4.844, 18.135], [0.528, 6.073, 20.034], [4.424, 9.126, 15.68], [2.227, 3.374, 23.328], [2.228, 8.623, 23.325], [0.856, 4.719, 18.312], [7.479, 7.334, 23.694], [3.943, 6.469, 20.018], [3.976, 5.959, 22.227], [5.727, 8.622, 23.326], [8.839, 1.549, 15.174], [5.036, 2.932, 18.327], [3.154, 4.8, 13.537], [7.953, 2.932, 18.301], [0.48, 0.709, 22.227], [2.672, 9.116, 18.732], [9.264, 4.522, 14.111], [0.475, 4.524, 23.751], [5.726, 10.089, 21.938], [2.06, 7.47, 19.722], [6.98, 1.038, 15.302], [5.838, 7.189, 19.551], [2.04, 1.052, 13.649], [9.19, 7.182, 19.356], [10.71, 8.523, 19.33], [0.478, 7.335, 23.694], [3.978, 2.084, 23.7], [2.228, 4.838, 21.936], [6.234, 8.998, 17.231], [5.7, 1.13, 19.158], [9.229, 10.093, 21.934], [2.229, 2.112, 21.746], [9.23, 7.364, 21.74], [9.227, 3.372, 23.321], [0.478, 9.776, 23.752], [6.668, 3.989, 17.266], [7.474, 4.523, 23.747], [5.724, 2.11, 21.74], [7.478, 2.083, 23.691], [9.186, 1.805, 19.389], [2.192, 2.129, 19.696], [5.727, 7.361, 21.742], [7.628, 7.97, 18.255], [5.725, 3.373, 23.321], [9.226, 4.841, 21.933], [9.233, 2.113, 21.738], [0.476, 5.958, 22.226], [2.23, 7.36, 21.742], [7.477, 0.707, 22.225], [6.219, 2.853, 15.532], [3.977, 4.526, 23.753], [10.44, 3.676, 16.682], [7.476, 5.958, 22.226], [3.977, 0.708, 22.231], [1.852, 1.38, 17.791], [2.406, 3.916, 17.028], [2.35, 6.406, 17.94], [4.84, 7.505, 17.552], [1.09, 0.84, 15.418], [2.23, 10.087, 21.934], [9.228, 8.625, 23.322], [7.463, 0.917, 20.095], [3.977, 7.333, 23.698], [0.477, 2.084, 23.697], [5.725, 4.84, 21.931], [10.726, 3.216, 19.402], [7.478, 9.774, 23.751], [5.88, 5.372, 18.576], [6.307, 11.058, 17.198], [7.561, 6.315, 20.185], [9.853, 6.075, 17.798], [3.077, 4.37, 10.862], [8.941, 7.312, 14.717], [4.486, 6.476, 11.874], [0.908, 3.033, 14.16], [9.56, 10.982, 17.976], [1.28, 8.909, 16.508], [3.885, 1.032, 20.056], [0.747, 4.984, 13.48], [3.038, 8.184, 16.913], [1.412, 2.515, 16.167], [0.802, 10.082, 18.113], [7.68, 2.114, 12.852], [5.452, 0.539, 14.092], [5.487, 3.617, 12.776], [3.172, 2.253, 14.987], [7.068, 7.043, 12.517], [0.635, 0.773, 20.075], [7.743, 8.263, 13.856], [5.625, 9.423, 19.107], [1.75, 6.228, 12.171], [4.562, 3.65, 14.571], [2.629, 4.067, 19.44], [9.462, 5.579, 15.836], [7.61, 5.384, 16.302], [9.463, 2.545, 13.596]]}, "run_times": ["melt and quench of 2 cells with the learned potential PET-MAD, 64 runs (169 atoms): 3,264 to 5,570 s each on 4 vCPUs (AMD EPYC, Intel Xeon).", "r²SCAN relaxation, 126 runs (169 atoms): 157 to 1,310 s each on 16 vCPUs (AMD EPYC, Intel Xeon).", "HSE06 single point, 3 runs (169 atoms): 434 to 859 s each on 16 vCPUs (AMD EPYC, Intel Xeon)."]}